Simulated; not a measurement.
{"property": "hyperfine couplings of a paramagnetic defect, as ESR and ENDOR would see them", "host": "hexagonal La₂O₃", "formula": "La2O3", "defect": "F on a site of O next to Hf on a site of La", "symbol": "F_O–Hf_La", "charge": -1, "spin_S": "1/2", "lies_on": "site 1 of O's 2 kinds (6 La at a mean 2.73 Å in the crystal)", "method": "Every coupling is calculated by DFT, and not measured, in the plane-wave PAW program VASP 6.6.1 (a patched build), with the tensors as in Szász, Hornos, Marsman and Gali (Phys. Rev. B 88, 075202). Each is under its method's name: the screened hybrid HSE06; DD-PBE0, an unscreened hybrid with a share of 1/ε∞ = 0.225 of exact exchange (with ε∞ from r²SCAN in our DFT code); the meta-GGA r²SCAN; or the GGA PBEsol. With less exact exchange a trapped carrier tends to spread further. The cell has 120 sites, on r²SCAN's lattice from our DFT code, with the Γ point alone, a cutoff of 400 eV and the PAW files F, Hf_sv, La_GW and O. The starting structure and the spin came from an earlier search over sites, shapes and spins, in r²SCAN and HSE06 in our DFT code. HSE06 relaxed it at that spin, aiming at forces under 0.05 eV/Å. Each method was then made self-consistent at that one structure and spin, from HSE06's orbitals. The contact term includes VASP's perturbative term for the core's polarisation at F and O, which VASP finds with a GGA's potential in every method. It leaves out the frozen core's polarisation at Hf and La. No quadrupole coupling is given for Hf and La, as the field gradient there depends too much on the PAW file or on spin–orbit coupling. The calculation is scalar-relativistic, with no spin–orbit coupling, and so has no g shift and no orbital term. It has no vibrations either. Nuclear spins, moments and abundances are from EasySpin's table, after Stone (IAEA INDC(NDS)-0658 and 0650).", "lab_check": "For nuclei other than transition-metal guests' own, the method passed its check against 73 measured couplings of 45 centres: HSE06's median error in a coupling's size was 7%, with 65 within 30%. DD-PBE0's was 7%, r²SCAN's 10% and PBEsol's 19%. HSE06's median error in 16 measured quadrupole couplings' sizes was 8%, and 58 of 71 centres had the point group of their source's model. Signs weren't checked, and many of the measured values were read from abstracts or from others' tables. Another 8 measured centres have no finished calculation.", "known_error": "In tests in HSE06 on a few centres, the largest coupling of the atom with the most spin changed by up to 7% in a cell twice as large (5 centres, in SiC, AlN, Si₃N₄ and HfO₂), by up to 3% with a higher cutoff and finer grids (9 centres), and by under 1% when relaxed further (10). In the first two of those tests, weaker couplings changed by up to 11% and 6%. All of those were at the Γ point. For five more centres in smaller cells of InGaZnO₄, In₂O₃ and ZnO, three of them at a mean-value point, the higher cutoff and finer grids changed none by over 4%. In narrower gaps the spin reaches further, and the errors are larger: for Se⁺ in Si, in PBEsol, 512 sites on a mesh changed the nearest Si's coupling by about 20%, and a weaker one by over a factor of two. Each PAW file was tested on a few small radicals or free ions, against all-electron X2C in PySCF in the same functional, with the coupling's operator by our own code. Each isotope below has VASP's error in a for the worst test with s-like spin, and for the worst with pure p or d spin, whose a comes from polarisation alone, where there was such a test. Those errors are percentages of the all-electron HSE06 value, and a positive one lies on the side away from zero. With p or d spin, much of r²SCAN's and PBEsol's difference from HSE06 in a is this error in the core's treatment, so b and the atoms' spins compare the functionals more fairly. The field gradients weren't tested in that way. Quadrupole couplings of B, Zn, Ga, Ge and In may be somewhat off. Searching 61 defects again, with three times the random moves, found a lower state at 7 of their 183 stable charges (4%).", "definitions": "Couplings are for H = S·A·I, with the state's whole spin S, and include the sign of the isotope's magnetic moment. The isotropic part a is the contact term. The axial part b is half of the dipolar principal value of largest size, so an axial tensor has a + 2b along its axis and a − b across it. At g = 2, 28.0 MHz splits a line by 1 mT. Vzz is the electric field gradient's principal value of largest size, and η is |Vxx − Vyy|/|Vzz|. In the methods other than HSE06, b and Vzz are from the principal values whose axes lie nearest to HSE06's. An atom's spin is the net spin, in electrons, of all the space that is nearer to it than to any other atom, so a vacancy's is shared among its neighbours. The parts by angular momentum are those within its PAW sphere, which misses much of a diffuse orbital and can take in some of a neighbour's. Places are in Å from the defect's middle. They and the axes are in the Cartesian frame of the primitive cell below. A small v is a vacancy.", "notes": ["In HSE06 31% of the net spin lies on the half of the cell's atoms that are furthest from the defect and from its main spins, so the cell is too small for this state, and its couplings would be quite different in a real crystal."], "structure_in_HSE06": {"in_words": "One F lies on a 6-fold site of O, with 5 La at 2.59 to 2.95 Å and 6 O at 2.92 to 3.21 Å. One Hf lies 0.55 Å from a 7-fold site of La, with 5 O at 2.04 to 2.13 Å. Those two atoms are 3.41 Å apart.", "atoms_as_element_x_y_z_spin": ["F 1.24 -0.58 1.02 0.00", "Hf -1.24 0.58 -1.02 0.00", "O -2.68 2.00 -1.25 0.00", "O -0.68 -1.37 -1.27 0.00", "O -2.38 -0.12 0.60 0.00", "O 0.64 1.58 -0.99 0.04", "O -0.84 0.84 -3.10 0.01", "La 3.12 -1.59 2.49 0.00", "La -0.92 -1.52 2.41 0.00", "La 1.10 -2.75 -0.65 0.00", "La 2.95 0.80 -0.65 0.12", "O 1.05 -2.62 3.11 0.00", "La 1.05 1.99 2.45 0.00", "O 2.95 0.69 3.09 0.00", "O 3.01 -1.53 -1.23 0.00", "O -0.84 0.75 3.07 0.00", "La -0.97 -1.45 -3.72 0.00", "La -2.89 1.85 -3.71 0.00", "O -0.91 3.30 1.11 0.00", "La -2.79 -2.52 -0.70 0.01", "La -4.71 0.78 -0.66 0.00", "O 3.00 -3.79 0.93 0.00", "O -0.83 -3.67 0.84 0.00", "O 4.98 -0.45 1.02 0.00", "La 1.13 1.88 -3.69 0.09"]}, "spin_on_all_atoms_by_element": {"HSE06": {"F": 0.0, "Hf": 0.0, "La": 0.54, "O": 0.45}, "DD-PBE0": {"F": 0.0, "Hf": 0.0, "La": 0.55, "O": 0.45}, "r²SCAN": {"F": 0.0, "Hf": 0.0, "La": 0.57, "O": 0.43}, "PBEsol": {"F": 0.0, "Hf": 0.01, "La": 0.58, "O": 0.41}}, "isotopes": {"¹⁹F": {"I": "1/2", "γ/2π_MHz/T": 40.078, "natural_abundance_percent": 100.0, "tests_on_radicals": {"with s-like spin": {"all_electron_a_in_HSE06_MHz": 999, "VASP's_error_percent": {"HSE06": -1, "r²SCAN": 7, "PBEsol": 0}}, "with pure p spin": {"all_electron_a_in_HSE06_MHz": 153, "VASP's_error_percent": {"HSE06": 32, "r²SCAN": 205, "PBEsol": 59}}, "VASP's_error_in_b_in_HSE06_percent": 1}}, "¹⁷⁷Hf": {"I": "7/2", "γ/2π_MHz/T": 1.728, "Q_barn": 3.37, "natural_abundance_percent": 18.6, "tests_on_radicals": {"with pure d spin": "none", "with s-like spin": {"all_electron_a_in_HSE06_MHz": 511, "VASP's_error_percent": {"HSE06": 10, "r²SCAN": 10, "PBEsol": 12}}, "VASP's_error_in_b_in_HSE06_percent": -7}}, "¹³⁹La": {"I": "7/2", "γ/2π_MHz/T": 6.061, "Q_barn": 0.2, "natural_abundance_percent": 99.91, "tests_on_radicals": {"with pure d spin": "none", "with s-like spin": {"all_electron_a_in_HSE06_MHz": 2920, "VASP's_error_percent": {"HSE06": -8, "r²SCAN": -11, "PBEsol": -17}}, "VASP's_error_in_b_in_HSE06_percent": -2}}, "¹⁷O": {"I": "5/2", "γ/2π_MHz/T": -5.774, "Q_barn": -0.0256, "natural_abundance_percent": 0.038, "tests_on_radicals": {"with s-like spin": {"all_electron_a_in_HSE06_MHz": -275, "VASP's_error_percent": {"HSE06": 3, "r²SCAN": 15, "PBEsol": 6}}, "with pure p spin": {"all_electron_a_in_HSE06_MHz": -58.8, "VASP's_error_percent": {"HSE06": 5, "r²SCAN": 69, "PBEsol": 19}}, "VASP's_error_in_b_in_HSE06_percent": 2}}}, "about_the_shells": "No symmetry was imposed on the runs. The approximate point group has those of the crystal's operations that keep the nearby atoms within 0.07 Å (0.2 Å in a flexible network, if its bonds match), and the main spins and their couplings within 15%, in HSE06 or on a mesh if one was run. Spins and tensors are averaged over it, since the supercell and its k-point often have less symmetry than the defect. Where they split like nuclei by more than that, the group found is too low. A shell is the nuclei of one element that lie about as far from the defect's middle and whose principal values match within about 5% of the largest, by symmetry or by chance. Its values are their mean, and its place, neighbours and axis are those of one of them. Only the defect's own atoms, those with the most spin and the most strongly coupled are given, and none that lies nearly as close to the defect's image in the next cell. The values are for one frozen structure, whose spin can be gathered on fewer atoms than ESR finds. A real centre that hops or tunnels between like distortions shows their average, and one on another of the host's sites may differ.", "approximate_point_group": "C1", "shells": [{"nucleus": "¹⁹F", "count": 1, "role": "the defect's own", "place_Å": "1.24 -0.58 1.02", "from_the_nearest_atom_with_the_most_spin_Å": 2.76, "neighbours": "5 La at 2.59 to 2.95 Å and 2 O at 2.92 to 2.97 Å", "spin_on_each_atom": {"HSE06": 0.002, "DD-PBE0": 0.002, "r²SCAN": 0.002, "PBEsol": 0.002}, "isotropic_a_MHz": {"HSE06": 6.51, "DD-PBE0": 6.59, "r²SCAN": 8.19, "PBEsol": 10.1}, "core's_part_of_a_in_HSE06_MHz": 0.15, "axial_b_MHz": {"HSE06": 0.65, "DD-PBE0": 0.66, "r²SCAN": 0.76, "PBEsol": 0.7}, "principal_values_in_HSE06_MHz": [7.8, 6.15, 5.59], "axis_of_b_in_HSE06": "-0.52 -0.44 0.73"}, {"nucleus": "¹⁷⁷Hf", "count": 1, "role": "the defect's own", "place_Å": "-1.24 0.58 -1.02", "from_the_nearest_atom_with_the_most_spin_Å": 4.2, "neighbours": "5 O at 2.04 to 2.13 Å", "spin_on_each_atom": {"HSE06": 0.0, "DD-PBE0": 0.0, "r²SCAN": 0.003, "PBEsol": 0.006}, "spin_in_its_sphere_in_HSE06": {"p": 0.001, "d": -0.003}, "isotropic_a_MHz": {"HSE06": 0.69, "DD-PBE0": 0.69, "r²SCAN": 0.7, "PBEsol": 1.58}, "axial_b_MHz": {"HSE06": 1.06, "DD-PBE0": 1.06, "r²SCAN": 1.27, "PBEsol": 1.32}, "principal_values_in_HSE06_MHz": [2.81, -0.43, -0.3], "axis_of_b_in_HSE06": "0.87 0.40 0.28"}, {"nucleus": "¹³⁹La", "count": 1, "role": "the one with the most spin in HSE06", "place_Å": "2.95 0.80 -0.65", "neighbours": "6 O at 2.35 to 2.91 Å and 1 F at 2.76 Å", "spin_on_each_atom": {"HSE06": 0.124, "DD-PBE0": 0.123, "r²SCAN": 0.123, "PBEsol": 0.112}, "spin_in_its_sphere_in_HSE06": {"s": 0.001, "p": 0.005, "d": 0.046, "f": 0.012}, "isotropic_a_MHz": {"HSE06": 38.4, "DD-PBE0": 37.6, "r²SCAN": 47.4, "PBEsol": 39.6}, "axial_b_MHz": {"HSE06": 8.71, "DD-PBE0": 8.99, "r²SCAN": 8.15, "PBEsol": 8.33}, "principal_values_in_HSE06_MHz": [55.8, 29.8, 29.5], "axis_of_b_in_HSE06": "-0.11 0.91 -0.40"}, {"nucleus": "¹³⁹La", "count": 1, "place_Å": "1.00 4.00 -0.64", "from_the_nearest_atom_with_the_most_spin_Å": 3.75, "neighbours": "7 O at 2.39 to 2.99 Å", "spin_on_each_atom": {"HSE06": 0.115, "DD-PBE0": 0.115, "r²SCAN": 0.114, "PBEsol": 0.104}, "spin_in_its_sphere_in_HSE06": {"s": 0.001, "p": 0.005, "d": 0.043, "f": 0.01}, "isotropic_a_MHz": {"HSE06": 22.2, "DD-PBE0": 21.5, "r²SCAN": 28.6, "PBEsol": 22.5}, "axial_b_MHz": {"HSE06": 9.15, "DD-PBE0": 9.42, "r²SCAN": 8.73, "PBEsol": 8.72}, "principal_values_in_HSE06_MHz": [40.5, 13.2, 12.9], "axis_of_b_in_HSE06": "0.76 -0.49 -0.42"}, {"nucleus": "¹³⁹La", "count": 1, "place_Å": "1.13 1.88 -3.69", "from_the_nearest_atom_with_the_most_spin_Å": 3.7, "neighbours": "7 O at 2.30 to 2.90 Å", "spin_on_each_atom": {"HSE06": 0.093, "DD-PBE0": 0.093, "r²SCAN": 0.09, "PBEsol": 0.085}, "spin_in_its_sphere_in_HSE06": {"s": 0.001, "p": 0.004, "d": 0.037, "f": 0.008}, "isotropic_a_MHz": {"HSE06": 16.3, "DD-PBE0": 15.6, "r²SCAN": 18.3, "PBEsol": 15.7}, "axial_b_MHz": {"HSE06": 6.64, "DD-PBE0": 6.91, "r²SCAN": 6.52, "PBEsol": 6.87}, "principal_values_in_HSE06_MHz": [29.6, 11.0, 8.28], "axis_of_b_in_HSE06": "0.69 0.46 0.56"}, {"nucleus": "¹³⁹La", "count": 1, "place_Å": "3.00 -1.56 -3.69", "from_the_nearest_atom_with_the_most_spin_Å": 3.85, "neighbours": "7 O at 2.32 to 2.73 Å", "spin_on_each_atom": {"HSE06": 0.004, "DD-PBE0": 0.004, "r²SCAN": 0.005, "PBEsol": 0.006}, "spin_in_its_sphere_in_HSE06": {"d": 0.002, "f": 0.002}, "isotropic_a_MHz": {"HSE06": 24.9, "DD-PBE0": 25.1, "r²SCAN": 24.0, "PBEsol": 26.9}, "axial_b_MHz": {"HSE06": -0.41, "DD-PBE0": -0.41, "r²SCAN": -0.42, "PBEsol": -0.42}, "principal_values_in_HSE06_MHz": [25.5, 25.1, 24.1], "axis_of_b_in_HSE06": "0.12 -0.37 0.92"}, {"nucleus": "¹³⁹La", "count": 1, "place_Å": "-0.96 5.27 -3.71", "from_the_nearest_atom_with_the_most_spin_Å": 6.68, "neighbours": "7 O at 2.32 to 2.79 Å", "spin_on_each_atom": {"HSE06": 0.004, "DD-PBE0": 0.004, "r²SCAN": 0.005, "PBEsol": 0.006}, "spin_in_its_sphere_in_HSE06": {"d": 0.002, "f": 0.002}, "isotropic_a_MHz": {"HSE06": 21.2, "DD-PBE0": 21.4, "r²SCAN": 20.6, "PBEsol": 23.8}, "axial_b_MHz": {"HSE06": -0.32, "DD-PBE0": -0.33, "r²SCAN": -0.35, "PBEsol": -0.37}, "principal_values_in_HSE06_MHz": [21.6, 21.5, 20.6], "axis_of_b_in_HSE06": "-0.17 0.22 0.96"}, {"nucleus": "¹⁷O", "count": 1, "place_Å": "3.01 0.65 -3.02", "from_the_nearest_atom_with_the_most_spin_Å": 2.37, "neighbours": "4 La at 2.32 to 2.39 Å", "spin_on_each_atom": {"HSE06": 0.075, "DD-PBE0": 0.075, "r²SCAN": 0.069, "PBEsol": 0.061}, "spin_in_its_sphere_in_HSE06": {"p": 0.015}, "isotropic_a_MHz": {"HSE06": -2.48, "DD-PBE0": -2.35, "r²SCAN": -4.24, "PBEsol": -0.32}, "core's_part_of_a_in_HSE06_MHz": 2.8, "axial_b_MHz": {"HSE06": -3.93, "DD-PBE0": -3.93, "r²SCAN": -3.84, "PBEsol": -2.89}, "principal_values_in_HSE06_MHz": [-10.3, 1.53, 1.36], "axis_of_b_in_HSE06": "0.02 0.95 0.30", "quadrupole_coupling_eQVzz/h_MHz": {"HSE06": 0.92, "DD-PBE0": 0.92, "r²SCAN": 0.87, "PBEsol": 0.8}, "η_in_HSE06": 0.68}], "agreement_between_methods": {"about": "Each is against HSE06. The overlap is 1 − Σ|s − s′|/Σ(|s| + |s′|) over all atoms, and is 1 where their spins are the same. The counts and the mean are over the shells above that have a principal value of 5 MHz or more in HSE06, and the mean is of the changes' sizes, in the principal value whose axis lies nearest to that of HSE06's largest. DD-PBE0 has nearly HSE06's share of exact exchange in this host, so their agreement is little test.", "DD-PBE0": {"overlap_of_the_atoms'_spins": 1.0, "shells_with_the_same_sign_of_a": "7 of 7", "same_strongest_shell": true, "mean_change_in_the_largest_principal_value_percent": 1}, "r²SCAN": {"overlap_of_the_atoms'_spins": 0.96, "shells_with_the_same_sign_of_a": "7 of 7", "same_strongest_shell": true, "mean_change_in_the_largest_principal_value_percent": 11}, "PBEsol": {"overlap_of_the_atoms'_spins": 0.9, "shells_with_the_same_sign_of_a": "7 of 7", "same_strongest_shell": true, "mean_change_in_the_largest_principal_value_percent": 16}}, "host_crystal": {"space_group": "P-3m1", "primitive_cell_Å": ["3.9352 0.0000 0.0000", "-1.9676 3.4080 0.0000", "0.0000 0.0000 6.1270"], "supercell_matrix": [[2, 4, 0], [2, -2, 0], [-1, -2, -2]], "nearest_image_Å": 13.6}, "run_times": ["a rough start in PBEsol or PBEsol+U, an HSE06 relaxation, and the couplings in HSE06 and then in the three other methods, in VASP (120 atoms): 11,436 s on 16 vCPUs (AMD EPYC)."]}